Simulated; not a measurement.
{"formula": "W", "space_group": "Im-3m", "property": "phonon spectrum", "method": {"name": "harmonic phonons by finite displacements in r²SCAN", "program": "The DFT code for the forces and phonopy 4.13 for the interpolation, with our own scripts for the force constants and sums", "known_error": "In our tests on crystals that r²SCAN makes metals without moments, the entropy at 298 K was typically 2% from the measured one and at worst 13% too low (13 crystals), the highest optical frequency at Γ, without any longitudinal shift, typically 4% and at worst 14% (14), and the zone's boundary wasn't tested."}, "notes": ["The force constants are from frozen waves at 8 distinct wavevectors, on a superlattice that is at least 10 Å across.", "The electrons are smeared by 0.15 eV, which weakens any anomaly that comes from the Fermi surface.", "The sums over the modes are given whether or not the crystal survives to each temperature, and leave out anharmonicity, thermal expansion and the electrons' part.", "The k-points can move a metal's low modes far: in our tests a denser mesh raised one by half in one metal, and made a large imaginary one real in another.", "An instability that the Fermi surface causes between the calculated wavevectors could be missed, as could a weak one to a uniform strain.", "The Debye temperature is that of a Debye spectrum with the same mean frequency, and can lie far from the usual one, which rests on the sound waves.", "The dispersion's lines are in the reciprocal axes of the conventional cell, and run from Γ up to the wave that doubles the primitive cell. A point with * is interpolated, which is least sure for the lowest branches, and can make a real mode imaginary.", "The values leave out spin–orbit coupling."], "structure": {"cell": {"a": 3.169}, "sites": [["W", "2a", 0, 0, 0]], "relaxed_in": "r²SCAN", "starting_structure": "a measured one from the Crystallography Open Database"}, "values": {"has_imaginary_modes": false, "highest_frequency_cm-1": 224, "frequencies_at_zone_boundary_cm-1": {"N": [128, 155, 224], "H": [180, 180, 180]}, "dispersion_cm-1": {"(ζ, 0, 0)": {"ζ = 0": [0, 0, 0], "ζ = 1/4*": [81, 81, 123], "ζ = 1/2": [135, 135, 206], "ζ = 3/4*": [164, 164, 214], "ζ = 1": [180, 180, 180]}, "(ζ, ζ, 0)": {"ζ = 0": [0, 0, 0], "ζ = 1/8*": [54, 58, 92], "ζ = 1/4": [102, 104, 166], "ζ = 3/8*": [124, 141, 210], "ζ = 1/2": [128, 155, 224]}, "(ζ, ζ, ζ)": {"ζ = 0": [0, 0, 0], "ζ = 1/4*": [133, 133, 173], "ζ = 1/2": [184, 184, 184], "ζ = 3/4*": [173, 193, 193], "ζ = 1": [180, 180, 180]}}, "density_of_states": {"bin_width_cm-1": 20, "percent_of_modes": [0, 0, 1, 2, 3, 5, 13, 21, 22, 14, 18, 1]}, "mean_frequency_cm-1": 163, "debye_temperature_of_the_mean_frequency_K": 313, "widest_gap_cm-1": 0, "zero_point_energy_meV_per_atom": 30.3, "vibrational_free_energy_meV_per_atom": {"50 K": 30, "100 K": 27, "200 K": 10, "298 K": -19, "600 K": -149, "1000 K": -382}, "vibrational_entropy_J_per_K_mol_atoms": {"50 K": 2.0, "100 K": 9.6, "200 K": 23.2, "298 K": 32.3, "600 K": 49.3, "1000 K": 61.9}, "isochoric_heat_capacity_J_per_K_mol_atoms": {"50 K": 5.8, "100 K": 16.0, "200 K": 22.2, "298 K": 23.6, "600 K": 24.6, "1000 K": 24.8}, "isochoric_specific_heat_at_298_K_J_per_g_K": 0.129, "mean_on_site_force_constant_N_per_m": {"W": 302}, "rms_displacement_along_one_axis_at_298_K_Å": {"W": 0.045}, "rms_displacement_along_one_axis_at_0_K_Å": {"W": 0.025}}, "measured": ["The measured heat capacity is 24.35 J/(K·mol of atoms), at 300 K, from several sets of measurements (assessed by White and Collocott, Journal of Physical and Chemical Reference Data, 1984).", "The measured standard entropy is 32.6 J/(K·mol of atoms), at 298 K (quoted by the CRC Handbook of Chemistry and Physics, 2000).", "A measured heat capacity is at constant pressure, and so tends to lie above one at constant volume. It also includes any share of the spins and of the conduction electrons.", "A measured entropy includes any share of the spins and of the conduction electrons, and what expansion adds, which a value at a fixed volume leaves out.", "Measured: Debye temperature 400 K (low-temperature value).", "Measured: Debye temperature 400 K (bcc).", "Measured: Debye temperature 315 K (calorimetric, fit at T near theta/2).", "Measured: heat capacity 25.4 J/(mol K) (bcc, 273 to 373 K).", "Measured: heat capacity 24.5 J/(mol K).", "Measured: standard entropy 33.5 J/(mol K) (bcc, 298 K).", "Measured: standard entropy 32.64 J/(K·mol of atoms) (bcc, 298.15 K).", "Measured: standard entropy 33.48 J/(mol K), or 33.48 J/(K·mol of atoms) (298 K)."], "ground_state": {"method": "r²SCAN", "program": "dft", "energy_above_hull_meV_per_atom": 0, "magnetic_order": "none"}, "notes_on_the_results": {"notes": ["The zone's boundary is listed only where a wave doubles the cell. The softest mode there moves the atoms mostly across the wavevector.", "The spectrum has no gap wider than 6 cm⁻¹."]}, "run_times": {"this_property": ["r²SCAN single point, 4 runs: from 4 s (1 atom, 16,384 k-points) to 25 s (2 atoms, 8,192 k-points) on 4 vCPUs (Intel Xeon), summing to 38 s.", "r²SCAN single point, 7 runs: from 17 s (2 atoms, 8,192 k-points) to 51 s (4 atoms, 4,096 k-points) on 16 vCPUs (AMD EPYC), summing to 4.6 min.", "phonopy, phonon spectrum and thermal properties from given force constants (1 atom): 2 s on 4 vCPUs (AMD EPYC).", "phonopy, phonon density of states from given force constants (1 atom): 2 s on 4 vCPUs (AMD EPYC).", "phonopy, phonon dispersion from given force constants (1 atom): 2 s on 4 vCPUs (AMD EPYC).", "Together these used 77 vCPU-minutes."]}}